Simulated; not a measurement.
{"formula": "Zr5Mn4Ni", "space_group": "P4/mmm", "property": "electric field gradients and quadrupole couplings", "method": {"name": "r²SCAN", "program": "our DFT code", "known_error": "In our tests on 74 crystals, none a known magnet or with a U, 83 quadrupole couplings lay typically 10% from the measured ones, but small ones can be far off, and in four salts with nearly degenerate d orbitals Fe's Mössbauer splittings were mostly 1.6 to 3 times too large."}, "notes": ["The gradients are for atoms at rest. Vzz is the tensor's principal value of largest size. A coupling is the size of eQVzz/h, for the isotope's tabulated quadrupole moment Q (Stone, IAEA, INDC(NDS)-0833, 2021). A site's number counts its element's sites in the structure's order.", "The gradient at Ni is less sure than the known error says. In our repeats of gradients over 0.3 × 10²¹ V/m² that passed our other checks, our DFT code's and VASP's sizes differed by over a quarter at 17 of 48 sites of Ni and 12 of 44 of Ir, against 4% of all others.", "The gradients are those of the magnetic state, whose order, uneven filling of the orbitals or slight distortion can give a site a gradient or an asymmetry that the structure's symmetry forbids. Where it makes a site's atoms differ, the largest is given. An NQR line leaves out the hyperfine field of that order, which would split it.", "The remaining notes are on the crystal's structure and ground state.", "r²SCAN can give a metal moments that are too large, or that the real one lacks, and can choose the wrong order.", "r²SCAN's large moments on Mn made several metals' volumes over 5% too large in our tests."], "caution": "Some of these results are doubtful; see the notes after them.", "values": {"sites": {"Zr1": {"Vzz_1e21_V_per_m2": -3.48, "asymmetry": 0.0, "isotope": "91Zr", "quadrupole_coupling_size_MHz": 14.8, "highest_NQR_line_MHz": 4.45}, "Zr2": {"Vzz_1e21_V_per_m2": -1.15, "asymmetry": 0.0, "isotope": "91Zr", "quadrupole_coupling_size_MHz": 4.89, "highest_NQR_line_MHz": 1.47}, "Zr3": {"Vzz_1e21_V_per_m2": -1.7, "asymmetry": 0.0, "isotope": "91Zr", "quadrupole_coupling_size_MHz": 7.21, "highest_NQR_line_MHz": 2.16}, "Mn1": {"Vzz_1e21_V_per_m2": -1.2, "asymmetry": 0.0, "Vzz_axis": "along c", "isotope": "55Mn", "quadrupole_coupling_size_MHz": 9.57, "highest_NQR_line_MHz": 2.87}, "Mn2": {"Vzz_1e21_V_per_m2": -1.28, "asymmetry": 0.0, "Vzz_axis": "along c", "isotope": "55Mn", "quadrupole_coupling_size_MHz": 10.2, "highest_NQR_line_MHz": 3.06}, "Ni": {"Vzz_1e21_V_per_m2": -2.13, "asymmetry": 0.0, "isotope": "61Ni", "quadrupole_coupling_size_MHz": 8.36, "highest_NQR_line_MHz": 4.18}}}, "structure": {"cell": {"a": 3.09, "c": 19.211}, "sites": [["Zr", "1a", 0, 0, 0], ["Zr", "2g", 0, 0, 0.2056], ["Zr", "2g", 0, 0, 0.4116], ["Mn", "2h", 0.5, 0.5, 0.1044], ["Mn", "2h", 0.5, 0.5, 0.3099], ["Ni", "1d", 0.5, 0.5, 0.5]], "relaxed_in": "r²SCAN", "starting_structure": "a guess, made by putting other elements into a known structure and scaling its cell"}, "ground_state": {"method": "r²SCAN", "program": "our DFT code", "energy_above_hull_meV_per_atom": 115, "magnetic_order": "ferrimagnetic", "kind_of_order_is_decided_in_this_method": false}, "notes_on_the_results": {"notes": ["By Löwdin's projections, Mn1's d orbitals hold 5.58 electrons, and dxy + dx²−y² − (dxz + dyz)/2 − dz² is −0.03, with z along the axis of Vzz; Mn2's d orbitals hold 5.61 electrons, and dxy + dx²−y² − (dxz + dyz)/2 − dz² is −0.08, with z along the axis of Vzz. These counts move charge from anions to cations, so they compare only between sites with like neighbours, and to about 0.03 electron. A positive imbalance makes Vzz more positive, but uneven p orbitals, which aren't counted, often outweigh it.", "At Zr1, Zr2, Zr3 and Ni, a coarser mesh of k-points may change the gradient by up to a quarter, or by 0.04 × 10²¹ V/m² where it is small.", "The remaining notes are on the crystal's structure and ground state.", "The crystal's relaxation moved far from the starting structure.", "The magnetic order is undecided, since the lowest states are too close to rank with confidence.", "Against the structure on which the magnetic orders were first compared, the lowest one's relaxation strains the crystal by up to 2.7%."]}, "run_times": {"this_property": ["Our DFT code, r²SCAN single point with electric field gradients, 2 runs (10 atoms, spin-polarised): 51 s (1,024 k-points) and 86 s (2,028 k-points) on 16 vCPUs (AMD EPYC).", "Our DFT code, r²SCAN single point (10 atoms, 484 k-points, spin-polarised): 31 s on 16 vCPUs (AMD EPYC).", "Together these used 45 vCPU-minutes."]}}